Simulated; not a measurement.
{"formula": "C14H10HgN6S2", "space_group": "C2/c", "property": "band gap under pressure", "method": {"name": "r²SCAN+rVV10, from cells of slightly less and more volume with the shape and atoms relaxed, at 0 K", "program": "dft", "known_error": "In our tests of r²SCAN on nine mostly stiff crystals without moments, the gap's dE/d ln V was on average 1.0 eV from the measured one and its dE/dP 7 meV per GPa, though a soft crystal's error per GPa can be many times that."}, "notes": ["Its molecules, chains or layers are only weakly bound to one another, so the modulus, and any slope per GPa, is rough.", "The slopes leave out spin–orbit coupling, which can change them.", "The remaining notes are on the crystal's structure and ground state.", "The gap in r²SCAN+rVV10 is typically 20 to 30% too narrow, by our tests."], "caution": "Some of these results are doubtful; see the notes after them.", "structure": {"cell": {"a": 14.257, "b": 6.982, "c": 16.333, "beta": 96.61}, "sites": [["Hg", "4e", 0, 0.008, 0.25], ["C", "8f", 0.0366, 0.4325, 0.6113], ["C", "8f", 0.041, 0.396, 0.1536], ["C", "8f", 0.0501, 0.3731, 0.9294], ["C", "8f", 0.0593, 0.1966, 0.9772], ["C", "8f", 0.1171, 0.3367, 0.3831], ["C", "8f", 0.1282, 0.4928, 0.9266], ["C", "8f", 0.2072, 0.0891, 0.8228], ["N", "8f", 0.0101, 0.0778, 0.5257], ["N", "8f", 0.0341, 0.2822, 0.3433], ["N", "8f", 0.2421, 0.1045, 0.8908], ["H", "8f", 0.0998, 0.3489, 0.6083], ["H", "8f", 0.1072, 0.3456, 0.1856], ["H", "8f", 0.1256, 0.1699, 0.0159], ["H", "8f", 0.176, 0.2399, 0.3804], ["H", "8f", 0.1961, 0.4537, 0.9588], ["S", "8f", 0.1619, 0.0666, 0.7249]], "relaxed_in": "r²SCAN+rVV10", "starting_structure": "a measured one from the Crystallography Open Database"}, "values": {"gap_slope_with_pressure_meV_per_GPa": -76.0, "gap_slope_with_log_volume_eV": 0.75, "least_direct_gap_slope_with_log_volume_eV": 0.56, "hydrostatic_bulk_modulus_GPa": 9.9}, "ground_state": {"method": "r²SCAN+rVV10", "program": "dft", "energy_above_hull_meV_per_atom": 309, "band_gap_eV": 2.23, "band_gap_with_spin_orbit_eV": 2.22, "magnetic_order": "none"}, "notes_on_the_results": {"notes": ["With 2% less and more volume (steps of 0.02 in ln V), and the shape and atoms relaxed, the pressure changes by +0.21 and −0.18 GPa, which is a bulk modulus of 9.9 GPa. Each 1% of volume changes a by 0.36%, b by 0.28% and c by 0.39%, and the angles too.", "The r²SCAN+rVV10 gap changes by −15 meV when squeezed and by +15 meV when stretched, so dE/d ln V is 0.75 eV and dE/dP is −76.0 meV per GPa.", "The least direct gap changes by −11 meV when squeezed and by +11 meV when stretched, so its dE/d ln V is 0.56 eV and its dE/dP is −56.6 meV per GPa.", "Its elastic constants didn't settle whether the structure is mechanically stable, and these results are for it with its symmetry kept.", "A slope of under 1 eV in the volume is within the method's error, so even its sign is unsure."]}, "run_times": {"this_property": ["r²SCAN+rVV10 relaxation in a fixed cell, 9 runs (66 atoms, 64 k-points): from 24 s (1 step) to 5.5 min (11 steps) on 16 vCPUs (AMD EPYC), summing to 15 min.", "r²SCAN+rVV10 single point with band energies, 3 runs (66 atoms, 15 k-points, bands at 22 k-points): 13 to 24 s each on 16 vCPUs (AMD EPYC), summing to 56 s.", "Together these used 4.3 vCPU-hours."]}}